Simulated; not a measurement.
{"formula": "AuAsO4", "space_group": "C2/c", "property": "point defect", "of": {"defect": "Ge on As's site"}, "method": {"name": "r²SCAN supercell at one k-point, searched from several starting structures in PBEsol, corrected for its size, and set against HSE06's band edges", "program": "VASP 6.6.1, with our DFT code for the band edges and the permittivity, and pydefect 0.10.1 for the correction", "known_error": "Twenty-four acceptors' levels were 0.26 eV from measured ones on average, and mostly too deep, and localised holes were up to 0.8 eV too deep; formation energies were 0.5 eV off for Schottky and Frenkel pairs, nearly all in halides, and a like calculation of neutral oxygen vacancies was 0.8 eV off."}, "notes": ["Charges from +1 to −1 were calculated, in a supercell of 48 atoms whose images lie 9.8 Å apart. There, at one mean-value k-point, away from Γ, VASP relaxed eight defect structures with PBEsol, and then, with r²SCAN, the best at each charge that the defect held. A relaxation stops, often at its first step in the second functional, once it is predicted to gain under 4 meV more in the first or 8 meV in the second, and that gain is counted. One that runs out of steps may have up to 50 meV left. The size correction (after Kumagai and Oba) uses a static permittivity of 5.1 to 6.9 by axis.", "The remaining notes are on the crystal's structure and ground state.", "In our tests on compounds of Rh, Ir, Pd, Pt or Au with oxygen or a halogen, the gap in r²SCAN was typically 30 to 50% narrower than HSE06's, which may itself be too wide."], "caution": "Some of these results are doubtful; see the notes after them.", "values": {"host_band_gap_eV": 3.72, "stable_charges": [0, -1], "further_charges_may_be_stable": true, "transition_levels": [{"charges": "0/-1", "above_valence_band_eV": 1.51, "below_conduction_band_eV": 2.21, "kind": "hole localised at the defect"}], "formation_energy_with_fermi_level_at_valence_band_top_eV": {"+1": 3.14, "0": 2.52, "-1": 4.03}, "formation_energy_with_fermi_level_in_mid_gap_eV": 2.17, "growth_for_these_energies": {"chemical_potentials_from_elements_at_0_K_eV": {"Ge": -4.81, "As": -3.18}, "in_equilibrium_with": ["elemental Au", "solid As₂O₅ from the Materials Project", "solid GeAs₂O₇ (structure by analogy)"]}, "unpaired_electrons": {"0": 1, "-1": 0}, "capture_of_a_carrier": {"charge_before": 0, "captures": "electron", "zero_phonon_line_eV": 2.21, "relaxation_energy_eV": 0.53, "mean_phonon_energy_meV": 76, "huang_rhys_factor": 7.0, "classical_barrier_to_nonradiative_capture_eV": 1.31, "emission_peak_if_radiative_eV": 1.67, "emission_width_at_300_K_eV": 0.5}}, "structure": {"cell": {"a": 8.031, "b": 5.879, "c": 7.849, "beta": 96.33}, "sites": [["Au", "4c", 0.25, 0.25, 0], ["As", "4e", 0, 0.0658, 0.25], ["O", "8f", 0.0212, 0.2291, 0.0743], ["O", "8f", 0.1808, 0.0861, 0.7826]], "relaxed_in": "r²SCAN", "starting_structure": "a calculated one from the Materials Project"}, "ground_state": {"method": "r²SCAN", "program": "our DFT code", "energy_above_hull_meV_per_atom": 0, "magnetic_order": "none"}, "notes_on_the_results": {"notes": ["Aligned by the mean electrostatic potential, HSE06's valence-band top lies 0.89 eV below r²SCAN's, and its conduction-band bottom 0.52 eV above r²SCAN's, whose gap is 2.31 eV with the supercell's settings. These values leave out spin–orbit coupling, which widens the ground state's gap by 0.02 eV. Unless it is said below, a deep level stays put while those edges move, so its depth changes by that edge's shift.", "At the level (0/−1) the hole is localised on and around one O (one with 1 Au and 1 Ge neighbours). Its energy is taken from the orbital that it empties, in the distorted cell with that orbital filled, since r²SCAN would spread it out, and moves with the valence-band top from r²SCAN to HSE06. It isn't known whether the defect can turn positive, since no starting structure put a second hole into the first one's distortion.", "At a charge of −1, it has 4 O at 1.77 Å, where As had 4 O at 1.70 Å. At a charge of 0 the defect has the localised hole. 52% of its orbital is on one O, with 28% on one Au and 9% on another O nearby. The first O's bond to Ge, of 1.77 Å, lengthens by 0.10 Å, and its bond to Au, of 1.96 Å, shortens by 0.05 Å.", "At a charge of +1 it or the atoms near it can rearrange, but the best such structure that was found misses being stable by 0.62 eV where it comes nearest: it has 4 O at 1.71 to 1.92 Å, where As had 4 O at 1.70 Å, and lies 0.5 Å off the site, and 2 O atoms have moved 0.8 Å off their sites.", "By these energies the crystal can't form from O₂ at 1000 K and 1 bar (−1.10 eV for O), so the growth that needs the least of that gas is taken, whether or not it is the best.", "At a charge of 0 the defect can capture an electron from the conduction-band bottom, which frees 2.21 eV. The atoms then move, by 1.6 amu^½ Å in mass-weighted distance, and give 0.53 eV to phonons, so the emission peaks at 1.67 eV. Of that relaxation, 0.20 eV is the correction for the cell's size, mostly for the ions' polarisation beyond it. The motion and its forces are only those within the cell. By the forces that set off that motion, the phonons' mean energy is 76 meV, and so the Huang–Rhys factor is 7.0. That makes the band 0.47 eV wide at half its height in the cold, and 0.50 eV at 300 K. The two states' parabolas cross 1.3 eV up, which is the classical barrier to capture without light. Any error in HSE06's gap passes into these energies. Stiff modes rule the phonons' mean energy, so the Huang–Rhys factor is a lower bound. The electron is taken from its band's edge, though by this method it first traps itself in this crystal, by 0.61 eV, which would lower the zero-phonon line by as much. In our tests in GaN, this method's emission peaks were 0.15 to 0.9 eV too low.", "Whether the perfect crystal traps a hole as deeply isn't known.", "Only the nearest neighbours are listed, so longer bonds may be left out. HSE06 often makes so wide a gap too narrow, by a few tenths of an eV or, in the widest, by over 2 eV, so levels may lie further from one edge or both than is given, and one just inside the true gap may be missed. The edges' error also passes into the formation energies of charged states, and of those with a shallow or localised carrier."]}, "run_times": {"this_property": ["Our DFT code, r²SCAN single point (12 atoms, 48 k-points): 9 s on 4 vCPUs (AMD EPYC).", "Our DFT code, HSE06 single point with band energies (12 atoms, 48 k-points, bands at 3 k-points): 54 s on 16 vCPUs (AMD EPYC).", "Our DFT code, r²SCAN single point with band energies (12 atoms, 108 k-points, bands at 4 k-points): 12 s on 4 vCPUs (AMD EPYC).", "Our DFT code, r²SCAN DFPT Γ-point phonons, permittivity and Born charges with their ground state (12 atoms, 96 k-points, further k-points of its own for the field's response): 31 s on 16 vCPUs (AMD EPYC).", "pydefect, finite-size charge corrections, 12 runs: 1 to 3 s each on 4 vCPUs, summing to 25 s.", "Its runs, timed or not, include those on the perfect crystal, and any on an element, but not those behind its hull of competing phases."]}}